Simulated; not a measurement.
{"formula": "Ag2GaAlTe4", "space_group": "I-4", "property": "large polarons", "method": {"name": "r²SCAN+rVV10, by Fröhlich's model and Feynman's solution of it, from the band masses, the Born charges and the vibrations at Γ, with the response to a field in r²SCAN", "program": "dft", "known_error": "In our tests on six simple semiconductors and halides, the electrons' coupling lay within 20% of the value that follows from measurements in five (listed by Devreese, arXiv:cond-mat/0004497) and was half of it in CuCl (whose measured phonon we took from memory), and holes, edges of d or f bands and compounds of Pb, Bi or Po weren't tested."}, "notes": ["Spin–orbit coupling is left out. Where an edge is made of the levels of Te, other than s levels, it can change that carrier's mass severalfold, and the other values change with the mass.", "Masses are in electron masses, at the polar phonons' energy from each band edge, and α is the Fröhlich coupling. The model leaves out short-range forces, which can trap a carrier whatever its α.", "The remaining notes are on the crystal's structure and ground state.", "r²SCAN+rVV10 puts Cu's and Ag's filled d levels too high, so such a compound's gap is typically 0.6 to 1.1 eV too narrow, and can close.", "With spin–orbit coupling a gap in r²SCAN+rVV10 is usually too narrow, so it needn't be nearer the real one than the gap without."], "caution": "Some of these results are doubtful; see the notes after them.", "structure": {"cell": {"a": 6.338, "c": 12.03}, "sites": [["Ag", "2a", 0, 0, 0], ["Ag", "2c", 0, 0.5, 0.25], ["Ga", "2b", 0, 0, 0.5], ["Al", "2d", 0, 0.5, 0.75], ["Te", "8g", 0.2304, 0.25, 0.6254]], "relaxed_in": "r²SCAN+rVV10", "starting_structure": "a calculated one from the Open Quantum Materials Database"}, "values": {"electron_frohlich_coupling": 0.173, "electron_polaron_binding_meV": 4.4, "electron_polaron_mass_m_e": 0.12, "hole_frohlich_coupling": 0.291, "hole_polaron_binding_meV": 7.5, "hole_polaron_mass_m_e": 0.36, "mean_longitudinal_polar_phonon_meV": 26}, "ground_state": {"method": "r²SCAN+rVV10", "program": "dft", "energy_above_hull_meV_per_atom": 1, "magnetic_order": "none"}, "notes_on_the_results": {"notes": ["ε∞ is 8.68 and ε₀ is 10.7, and 1/ε∞ − 1/ε₀, as a mean over directions, is 0.0213. The longitudinal polar modes that screen most lie between 15 and 39 meV.", "Electrons, at Γ: the conductivity mass is 0.12, and α uses ⟨√m⟩² = 0.12. Summed over the polar modes, α is 0.17, and with a mean phonon of 26 meV the length √(ħ/2mω) is 35.5 Å. The polaron is bound by 4.4 meV, and its mass is 0.12.", "Holes, at Γ: the conductivity mass is 0.34, and α uses ⟨√m⟩² = 0.34. Summed over the polar modes, α is 0.29, and with a mean phonon of 26 meV the length √(ħ/2mω) is 21.0 Å. The polaron is bound by 7.5 meV, and its mass is 0.36. With the band's anisotropy, the coupling adds to the polaron's mass, to first order, as α = 0.36 would in a round band. By direction and band, the masses run from about 0.11 to 0.57 or more, so one mass stands for them only roughly.", "Each band within 0.12 eV of an edge is calculated out to 0.4 Å⁻¹ from it, and interpolated smoothly between the calculated directions. The conductivity mass is from the carriers' mean squared speed in those bands, by Boltzmann's weights. Their kT is set to two fifths of the phonons' energy, so that a parabolic band's current would be carried at that energy.", "For the coupling and the range of masses, a band is taken as a parabola in each direction, which understates α and the polaron's mass where it flattens further out. Where it doesn't reach the phonons' energy, the parabola is fitted where it comes nearest to that, and is rough. In the coupling, a split-off band counts by its Boltzmann factor at 300 K, or is left out if it's over 0.04 eV away and flat in some direction. A polaron's mass is the conductivity mass times the factor that Feynman's whole solution gives for the ellipsoid that best fits its band.", "With so narrow a calculated gap, ε∞ and a light band's mass can be far off, and the polarons' values with them."]}, "run_times": {"this_property": ["r²SCAN+rVV10 finite-difference Γ-point phonons with their ground state (8 atoms, 5×5×5 k-mesh): 7.6 min on 16 vCPUs (Intel Xeon).", "r²SCAN DFPT permittivity and Born charges with their ground state (8 atoms, 5×5×5 k-mesh, 6×6×6 k-mesh for the field's response in a reduced basis): 1.9 min on 16 vCPUs (AMD EPYC).", "r²SCAN+rVV10 single point with band energies, 4 runs (8 atoms, 36 k-points): from 20 s (bands at 49 k-points) to 31 s (bands at 15 k-points) on 4 vCPUs, summing to 1.7 min.", "Together these used 2.7 vCPU-hours."]}}